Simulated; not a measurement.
{"series": "Core levels after adsorption of NHx on bare Co(0001)", "what_changes": "the number of H", "about": "These values are gathered from the members' own records, and the series may have further members that aren't given here. A pair of members is compared in the methods that have both. The methods disagree on it if two put it in opposite orders, each by more than any stated margin, and it's otherwise too close to tell if one is within that margin. Signs are counted likewise. A percentage is null where the mean size is within the margin. Agreement between methods doesn't show that they're right.", "quantities": [{"quantity": "N 1s binding energy from the Fermi level, in eV", "methods_and_checks": ["Plane-wave PAW DFT in VASP 6.6.1, as the difference of total energies with and without a core hole, corrected on a surface for the hole's periodic images. Each functional takes the same structure, which r²SCAN+rVV10 in our DFT code relaxed, mostly from a learned potential's proposal. Each element's binding energies are tied to one measured line, so the functionals' agreement on their size shows little, and it's their changes between members that test them. The runs have a frozen core, and on our test molecules r²SCAN's 2p shifts of Al, Si, P and S were on average 6 to 7% larger than all-electron PySCF's, by up to 0.6 eV, and some metals' were off by as large a share or more. A small shift whose initial- and final-state parts nearly cancel can be off by a larger one. A member with unlike atoms of an element gives the sort that its note names. Unless the quantity names an element, that atom can be of another element from one member to the next, as the one that binds comes first. Outside metals each face has its own zero, its vacuum level, so a change of binding energy between faces includes that of their potentials, and spectra wouldn't show it as it stands. Members can differ in their site and coverage, and their own records have the known errors."], "members": [{"member": "N", "note": "1s of N, bonded to 3 Co of the surface", "r²SCAN": 396.21, "RPBE": 396.51, "PBEsol": 396.77}, {"member": "NH3", "note": "1s of N in NH3, bonded to 3 H, and to Co of the surface", "r²SCAN": 399.94, "RPBE": 399.98, "PBEsol": 399.93}], "agreement": {"margin": 0.1, "all methods": {"on_each_member's_sign": {"agree": 2, "disagree": 0}, "on_each_pair's_order": {"agree": 1, "disagree": 0}}, "RPBE against r²SCAN": {"on_each_member's_sign": {"agree": 2, "disagree": 0}, "on_each_pair's_order": {"agree": 1, "disagree": 0}, "mean_difference": 0.17, "mean_absolute_difference_as_percent_of_the_mean_size": 0.0, "mean_absolute_difference_in_changes_between_members_as_percent_of_their_mean_size": 7.0}, "PBEsol against r²SCAN": {"on_each_member's_sign": {"agree": 2, "disagree": 0}, "on_each_pair's_order": {"agree": 1, "disagree": 0}, "mean_difference": 0.275, "mean_absolute_difference_as_percent_of_the_mean_size": 0.1, "mean_absolute_difference_in_changes_between_members_as_percent_of_their_mean_size": 15.3}}}, {"quantity": "shift from the substrate's own line, of a surface atom that the species has changed, in eV", "methods_and_checks": ["Plane-wave PAW DFT in VASP 6.6.1, as the difference of total energies with and without a core hole, corrected on a surface for the hole's periodic images. Each functional takes the same structure, which r²SCAN+rVV10 in our DFT code relaxed, mostly from a learned potential's proposal. Each element's binding energies are tied to one measured line, so the functionals' agreement on their size shows little, and it's their changes between members that test them. The runs have a frozen core, and on our test molecules r²SCAN's 2p shifts of Al, Si, P and S were on average 6 to 7% larger than all-electron PySCF's, by up to 0.6 eV, and some metals' were off by as large a share or more. A small shift whose initial- and final-state parts nearly cancel can be off by a larger one. A member with unlike atoms of an element gives the sort that its note names. Unless the quantity names an element, that atom can be of another element from one member to the next, as the one that binds comes first. Outside metals each face has its own zero, its vacuum level, so a change of binding energy between faces includes that of their potentials, and spectra wouldn't show it as it stands. Members can differ in their site and coverage, and their own records have the known errors."], "members": [{"member": "N", "note": "2p3/2 of surface Co bonded to 9 Co, and to N of the species; its own record has a doubt", "r²SCAN": 0.11, "RPBE": 0.04, "PBEsol": 0.03}, {"member": "NH3", "note": "2p3/2 of surface Co bonded to 9 Co, and to N of the species; its own record has a doubt", "r²SCAN": -0.08, "RPBE": -0.1, "PBEsol": -0.1}], "agreement": {"margin": 0.1, "all methods": {"on_each_member's_sign": {"agree": 0, "disagree": 0, "too_close_to_tell": 2}, "on_each_pair's_order": {"agree": 1, "disagree": 0}}, "RPBE against r²SCAN": {"on_each_member's_sign": {"agree": 0, "disagree": 0, "too_close_to_tell": 2}, "on_each_pair's_order": {"agree": 1, "disagree": 0}, "mean_difference": -0.045, "mean_absolute_difference_as_percent_of_the_mean_size": null, "mean_absolute_difference_in_changes_between_members_as_percent_of_their_mean_size": 26.3}, "PBEsol against r²SCAN": {"on_each_member's_sign": {"agree": 0, "disagree": 0, "too_close_to_tell": 2}, "on_each_pair's_order": {"agree": 1, "disagree": 0}, "mean_difference": -0.05, "mean_absolute_difference_as_percent_of_the_mean_size": null, "mean_absolute_difference_in_changes_between_members_as_percent_of_their_mean_size": 31.6}}}]}